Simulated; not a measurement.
{"formula": "LaSc5Ru6", "space_group": "Immm", "property": "electric field gradients and quadrupole couplings", "method": {"name": "r²SCAN", "program": "dft", "known_error": "In our tests on 74 crystals, 83 quadrupole couplings of various elements lay typically 10% from the measured ones, and within 25% four times in five, though small ones can be far off."}, "notes": ["The gradients are for atoms at rest. Vzz is the tensor's principal value of largest size. A coupling is the size of eQVzz/h, for the isotope's tabulated quadrupole moment Q (Stone, IAEA, INDC(NDS)-0833, 2021). A site's number counts its element's sites in the structure's order."], "caution": "Some of these results are doubtful; see the notes after them.", "structure": {"cell": {"a": 4.574, "b": 6.486, "c": 13.773}, "sites": [["La", "2a", 0, 0, 0], ["Sc", "2d", 0.5, 0, 0.5], ["Sc", "4i", 0, 0, 0.3344], ["Sc", "4j", 0.5, 0, 0.1748], ["Ru", "4h", 0, 0.248, 0.5], ["Ru", "8l", 0, 0.2516, 0.1678]], "relaxed_in": "r²SCAN", "starting_structure": "a calculated one from the Alexandria database"}, "values": {"sites": {"La": {"Vzz_1e21_V_per_m2": 3.75, "asymmetry": 0.12, "isotope": "139La", "quadrupole_coupling_size_MHz": 18.7, "highest_NQR_line_MHz": 4.0}, "Sc1": {"Vzz_1e21_V_per_m2": 2.63, "asymmetry": 0.18, "Vzz_axis": "along b", "isotope": "45Sc", "quadrupole_coupling_size_MHz": 14.0, "highest_NQR_line_MHz": 2.98}, "Sc2": {"Vzz_1e21_V_per_m2": 0.11, "asymmetry": 0.37, "Vzz_axis": "along a", "isotope": "45Sc", "quadrupole_coupling_size_MHz": 0.596, "highest_NQR_line_MHz": 0.126}, "Sc3": {"Vzz_1e21_V_per_m2": -1.2, "asymmetry": 0.09, "Vzz_axis": "along b", "isotope": "45Sc", "quadrupole_coupling_size_MHz": 6.39, "highest_NQR_line_MHz": 1.37}, "Ru1": {"Vzz_1e21_V_per_m2": -5.41, "asymmetry": 0.81, "isotope": "101Ru", "quadrupole_coupling_size_MHz": 60.2, "highest_NQR_line_MHz": 16.4}, "Ru2": {"Vzz_1e21_V_per_m2": 5.26, "asymmetry": 0.18, "isotope": "101Ru", "quadrupole_coupling_size_MHz": 58.5, "highest_NQR_line_MHz": 17.4}}}, "ground_state": {"method": "r²SCAN", "program": "dft", "energy_above_hull_meV_per_atom": 38, "magnetic_order": "none"}, "notes_on_the_results": {"notes": ["At Sc2, a coarser mesh of k-points changes the gradient by 28%.", "At La, Ru1 and Ru2, a coarser mesh of k-points may change the gradient by up to a quarter, or by 0.04 × 10²¹ V/m² where it is small.", "Where the asymmetry is near 1, Vzz's sign and axis say little."]}, "run_times": {"this_property": ["r²SCAN single point with electric field gradients, 2 runs (12 atoms): 12 s (480 k-points) and 18 s (960 k-points) on 16 vCPUs (AMD EPYC)."]}}